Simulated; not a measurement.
{"formula": "BiNb6Te8", "space_group": "P-3", "property": "relaxed structure and formation energy", "method": {"name": "r²SCAN", "program": "our DFT code", "known_error": "On compounds other than oxides and halides in our tests, it missed measured formation enthalpies by 0.06 eV per atom and volumes by 1.6% on average. Its competing phases and elements may have used any of our builds. Put on one zero, their energies agreed within 0.13 meV per atom in nine of ten, but about one magnetic run in fifty ended in another state."}, "notes": ["A learned potential took the relaxation's first steps, and DFT finished it. No distortion of lower symmetry was looked for, except any that an order of spins or orbitals brings, so the crystal may be unstable against one.", "The values with spin–orbit coupling rest on a further run, with no atom moved and the spins started along c. All the others leave it out. In our tests on six compounds, our DFT code and VASP differed by 0.01 eV per atom on average in the coupling's effect on the formation energy.", "The hull is built from a list of measured and predicted phases of these elements, in the same method. Most of those were relaxed by a learned potential and then loosely by DFT, which in a few left the potential's cell as it was.", "In our tests the cohesive energies of 22 transition metals missed by 0.4 eV per atom on average, and a compound carries its elements' errors in proportion.", "Without spin–orbit coupling, which lowers free atoms of Tl, Pb, Bi and Po, the cohesive energy is too high.", "The states at the Fermi level are averaged over about 0.1 eV.", "A label such as Te1 counts that element's sites, in the structure's order.", "The formation energy is relative to rhombohedral Bi, bcc Nb and trigonal Te.", "Our list of phases has no other structure of this formula, so none was compared.", "The relaxed crystal is itself among the listed phases, one from the Materials Project."], "caution": "Some of these results are doubtful; see the notes after them.", "structure": {"cell": {"a": 10.79, "c": 3.647}, "sites": [["Bi", "1a", 0, 0, 0], ["Nb", "6g", 0.1005, 0.487, 0.2495], ["Te", "2d", "1/3", "2/3", 0.7497], ["Te", "6g", 0.0635, 0.7283, 0.249]], "relaxed_in": "r²SCAN", "before_relaxation": {"source": "a calculated one from the Materials Project", "space_group": "P-3", "cell": {"a": 10.815, "c": 3.627}, "sites": [["Bi", "1a", 0, 0, 0], ["Nb", "6g", 0.1024, 0.4872, 0.2503], ["Te", "2d", "1/3", "2/3", 0.7509], ["Te", "6g", 0.0655, 0.7308, 0.2475]]}}, "values": {"formation_energy_eV_per_atom": -0.441, "energy_above_hull_meV_per_atom": 80, "cohesive_energy_eV_per_atom": 4.38, "band_gap_eV": 0.0, "states_at_fermi_level_per_eV_per_atom": 0.43, "unenhanced_sommerfeld_coefficient_mJ_per_K2_per_mol_of_atoms": 1.0, "density_g_per_cm3": 8.07, "volume_Å3_per_atom": 24.51, "magnetic_order": "antiferromagnetic", "kind_of_order_is_decided_in_this_method": true, "net_moment_μB_per_formula_unit": 0.0, "formation_energy_with_spin_orbit_eV_per_atom": -0.457, "band_gap_with_spin_orbit_eV": 0.0, "states_at_fermi_level_with_spin_orbit_per_eV_per_atom": 0.67, "dimensions_of_bonding": 3, "is_polar": false, "nearest_neighbours_Å": {"Nb–Te": 2.78, "Bi–Te": 3.45}, "neighbours": {"Bi": "6 Te at 3.45 Å and 2 Bi at 3.65 Å", "Nb": "6 Te at 2.78 to 3.02 Å and 2 Nb at 2.95 Å [NbTe₆ octahedron, angles 77 to 116°]", "Te1": "6 Nb at 2.92 Å", "Te2": "4 Nb at 2.78 to 3.02 Å and 1 Bi at 3.45 Å"}, "lowest_mixture_of_other_formulas": [{"formula": "Nb3Te4", "space_group": "P6_3/m", "share_of_atoms": 0.933, "formation_energy_eV_per_atom": -0.559, "structure_is_from": "the Materials Project"}, {"formula": "Bi", "share_of_atoms": 0.067}], "energy_above_that_mixture_meV_per_atom": 80}, "notes_on_the_results": {"notes": ["Through its 6 Te, Bi shares edges with 6 Nb, and corners with 12 Nb. Through its 6 Te, Nb shares faces with 2 Nb, edges with 1 Bi and 4 Nb, and corners with 2 Bi and 8 Nb (Nb–Te–Nb 125 to 134°).", "DFT often gives a metal weak moments that the real one lacks, so this one's may not be real.", "Spin–orbit coupling's change in the states at the Fermi level is so large that it may come from a sharp peak in the density of states, and is then unreliable.", "The moments vanish in a run with spin–orbit coupling, so the magnetic order that is given may exist only without it."]}, "run_times": {"relaxation_and_ground_state": ["The learned potential PET-MAD, first guess at the structure, which DFT may not use (15 atoms): 8 s on 4 vCPUs (AMD EPYC).", "Our DFT code, r²SCAN single point, 2 runs (15 atoms): 30 s (36 k-points, spin-polarised) and 32 s (96 k-points, light settings) on 4 vCPUs (Intel Xeon).", "Our DFT code, r²SCAN single point, 7 runs (spin-polarised, light settings): from 10 s (15 atoms, 96 k-points) to 7.0 min (60 atoms, 48 k-points) on 16 vCPUs, summing to 9.9 min.", "Our DFT code, r²SCAN relaxation, 3 runs (spin-polarised): from 33 s (15 atoms, 350 k-points, 5 steps) to 4.0 min (30 atoms, 175 k-points, 6 steps) on 16 vCPUs, summing to 5.2 min.", "Our DFT code, r²SCAN single point with band energies (30 atoms, 175 k-points, bands at 72 k-points, spin-polarised): 1.8 min on 16 vCPUs (Intel Xeon).", "Our DFT code, r²SCAN single point with density of states (30 atoms, 36 k-points, 288-point k-mesh for the density of states, spin-polarised): 28 s on 16 vCPUs (AMD EPYC).", "Our DFT code, r²SCAN+SOC single point with density of states, 2 runs (30 atoms, 36 k-points, 288-point k-mesh for the density of states): 4.4 to 5.4 min each on 16 vCPUs (Intel Xeon).", "Together these used 7.3 vCPU-hours."]}}